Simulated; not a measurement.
{"formula": "Sc5Pd2", "space_group": "Ibam", "property": "plasma frequency and Fermi velocity", "method": {"name": "r²SCAN", "program": "The DFT code and BoltzTraP2 26.3.1", "known_error": "In our tests on 28 metals, its plasma frequencies missed the measured ones by 13% in the median and were mostly too high, most of all in the magnets Fe and FeSn, at 1.7 and 2.6 times the measured."}, "notes": ["BoltzTraP2 interpolated the bands from 308 irreducible k-points. The sums over the Fermi surface are at 300 K, without spin–orbit coupling. The plasma frequency is Drude's, unscreened. All electrons are taken to have one mean free path λ, which isn't calculated. Correlations that make electrons heavier are left out."], "values": {"plasma_frequency_eV": 1.83, "rms_fermi_velocity_1e5_m_per_s": 1.62, "resistivity_times_mean_free_path_1e-16_ohm_m2": 26.5, "lowest_plasma_frequency_eV": 1.47, "highest_plasma_frequency_eV": 2.33, "resistivity_times_mean_free_path_along_best_axis_1e-16_ohm_m2": 17.7, "resistivity_times_mean_free_path_along_worst_axis_1e-16_ohm_m2": 38.7}, "structure": {"cell": {"a": 6.587, "b": 13.953, "c": 6.37}, "sites": [["Sc", "4a", 0, 0, 0.25], ["Sc", "8g", 0, 0.2257, 0.25], ["Sc", "8j", 0.1428, 0.411, 0], ["Pd", "8j", 0.2461, 0.6246, 0]], "relaxed_in": "r²SCAN", "starting_structure": "a calculated one from the Alexandria database"}, "ground_state": {"method": "r²SCAN", "program": "dft", "energy_above_hull_meV_per_atom": 53, "magnetic_order": "none"}, "notes_on_the_results": {"notes": ["The plasma frequency is 2.33 eV along a, 1.58 along b and 1.47 along c, with a root mean square of 1.83. On their own k-mesh, these sums have 1.03 states per eV and atom at the Fermi level.", "The resistivity times λ is 17.7 × 10⁻¹⁶ Ω m² along a, 32.4 along b and 38.7 along c, with a harmonic mean of 26.5.", "The remaining notes are on the crystal's structure and ground state.", "Another structure of this formula, one from Alexandria in space group Cccm, lies 13 meV per atom below the crystal."]}, "run_times": {"this_property": ["r²SCAN single point with band energies, 5 runs (14 atoms, 147 k-points): from 14 s (bands at 54 k-points) to 46 s (bands at 320 k-points) on 16 vCPUs (Intel Xeon), summing to 2.6 min.", "BoltzTraP2, band interpolation and Boltzmann transport, 3 runs (14 atoms, 11 bands): from 3 s (54 irreducible k-points) to 4 s (308 irreducible k-points) on 4 vCPUs (Intel Xeon), summing to 10 s.", "Together these used 42 vCPU-minutes."]}}